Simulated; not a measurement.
{"material": "amorphous SiO₂/largely crystalline HfO₂ with an oxide layer of Lu", "family": "dipole layers between amorphous silica and largely crystalline hafnia", "design": {"dopant": "Lu", "codopant": null, "share": 50}, "added_cations_1e14_per_cm2": {"Lu": 7.26}, "method": "Learned potentials made this structure. NEP89 quenched the two films, and PET-MAD relaxed them, and then, with every mass set to 25 u, melted the middle of the stack at 5000 K, held it at 3200 K for 4.5 ps, cooled it to 1400 K in 9 ps and then to 100 K, and relaxed it. r²SCAN at 500 eV (PAW, Γ point, dipole correction) then relaxed it for up to 12 steps, towards 0.12 eV/Å. Atoms tagged 0 stayed where the potentials put them, and those tagged 2 moved as one body. The undoped stacks' and crystalline oxides' values were calculated beforehand in the DFT code, with the same PAW files. A threshold shift is the vacuum step of a blank, which is the same stack with a layer of HfO₂, less this stack's.", "check_against_measurements": "This method missed its check: for six elements, differences between mean shifts were 0.32 V off, where 0.25 was allowed and predicting no change gives 0.44. That supports a large change's direction, and not its size. The other quantities are unchecked. No measured shift was compared for Lu.", "limits": "There is no silicon channel, gate metal or fixed charge, and the layer was put at the interface by hand. The potentials have no explicit long-range electrostatics. PET-MAD's energies favour large dipoles more than r²SCAN's do, so it probably exaggerates differences between layers. The slab's free faces can set its gap. The melt's height is fixed by an assumed volume for each oxide, which the added thickness mostly repeats.", "note": "This is one small glass. Its step scatters from glass to glass by 0.6 to 1.2 V, depending on the layer, so only the mean of many is a prediction. A state's shares are as the DFT code divides it among the atoms, and another division would give other shares.", "zero_of_the_shifts": "The blank only adds HfO₂ to HfO₂, which should shift nothing, yet its vacuum step lies 0.26 ± 0.05 V from that of the stack with no layer, for an unknown cause. So the zero of these shifts is unsure by about that much, and those from the blank were mostly more negative than the measured ones. This layer's mean shift is negative from the blank and positive from the stack with no layer, so the calculation doesn't show which way it moves a threshold.", "threshold_shift_of_all_cells_V": {"mean": -0.252, "standard_error": 0.076, "cells": 128, "mean_from_the_stack_with_no_layer": 0.013}, "r2SCAN": {"vacuum_step_hafnia_less_silica_eV": -0.321, "slab_gap_eV": 3.974, "highest_filled_state_shares": {"Si": 0.01, "O": 0.9, "Hf": 0.02, "Lu": 0.08}, "lowest_empty_state_shares": {"Si": 0.01, "O": 0.49, "Hf": 0.46, "Lu": 0.04}, "threshold_shift_V": -1.219, "largest_force_left_eV_per_angstrom": 0.373, "dopants": {"Lu": {"effective_coordination_number": 5.11, "oxygen_bond_angstrom": 2.217, "share_of_its_oxygens_on_Si": 0.43, "share_of_its_oxygens_on_Hf": 0.57}}, "Si_O_Si_bridges": 42, "oxygens_on_one_Si": 12, "O_O_bonds": 0}, "structure_from_the_learned_potentials": {"cell_angstrom": [10.5, 10.5, 30.0], "elements": "Si O Si O O O O Si Si Si O Si Si O O O O O Si O O O Si Si O O Si O O Si Si O Si O O O O O Si O O Si O O O O O Si Si O O O O Si Si O O O O O O Si Si O O O O Si O Si O O O Hf Hf O Hf Hf O Hf Hf O O O O O O O O O Hf Hf Hf O O O O O O O Hf Hf Hf Hf O O O O Hf O O O Hf O O Hf O O O O O Hf O O O O O Hf O O O O Hf O Hf Hf Hf Hf O O O O O Hf Lu Lu O Lu O Lu Lu O Lu O O Lu O O O O O Lu O O", "tags": "11111001000011011001110101010110000100111000010100101100000111001011101122211121121121111122211112121112121211111212221211212212111211111211122111111111111111111111", "positions_angstrom": [[6.518, 6.76, 10.047], [0.551, 0.866, 17.69], [3.772, 5.58, 12.838], [3.309, 10.016, 11.967], [7.185, 0.08, 10.232], [4.228, 0.771, 6.339], [3.615, 0.023, 8.694], [0.189, 5.208, 9.984], [8.544, 1.323, 6.455], [1.654, 8.799, 6.959], [7.317, 7.693, 6.436], [6.32, 3.353, 6.491], [2.071, 6.961, 16.486], [7.159, 3.113, 10.303], [10.498, 6.438, 8.88], [5.143, 4.526, 9.343], [9.227, 4.589, 10.259], [3.289, 8.769, 6.79], [4.272, 9.977, 7.309], [6.859, 5.618, 11.124], [0.714, 10.419, 12.452], [8.804, 3.233, 14.864], [1.027, 1.058, 6.17], [5.763, 3.066, 9.495], [3.034, 5.487, 8.356], [5.932, 9.73, 12.278], [7.544, 6.204, 7.079], [0.202, 3.755, 13.021], [8.376, 9.32, 8.319], [7.289, 9.43, 11.493], [7.852, 4.346, 11.063], [3.107, 3.1, 7.465], [0.102, 6.146, 7.3], [7.594, 2.522, 5.906], [7.888, 10.376, 6.039], [9.23, 1.644, 12.651], [9.104, 5.886, 6.772], [1.35, 9.315, 8.501], [2.108, 0.622, 11.973], [9.714, 0.304, 10.318], [3.51, 5.403, 11.191], [2.081, 4.222, 8.0], [1.308, 1.248, 7.776], [0.946, 4.78, 6.993], [2.177, 1.953, 5.392], [2.509, 1.956, 12.681], [8.712, 1.345, 8.099], [0.676, 5.331, 12.934], [7.343, 9.203, 7.039], [6.665, 4.953, 6.498], [8.629, 9.63, 12.35], [1.139, 9.95, 5.912], [7.214, 8.065, 10.675], [4.029, 5.626, 9.686], [8.544, 0.18, 9.223], [5.803, 9.532, 7.431], [6.145, 2.661, 7.969], [0.892, 7.412, 6.651], [7.179, 6.339, 8.658], [8.085, 3.978, 12.601], [1.186, 4.032, 9.376], [9.732, 0.282, 11.977], [2.012, 0.276, 8.887], [4.918, 3.121, 5.654], [4.618, 4.415, 13.564], [10.025, 1.533, 5.81], [1.92, 0.877, 10.339], [9.249, 3.119, 13.334], [4.791, 2.074, 10.253], [3.613, 2.255, 6.165], [4.923, 7.029, 9.756], [4.509, 2.832, 15.843], [2.049, 9.573, 22.759], [9.055, 7.902, 23.889], [0.316, 5.465, 22.281], [2.016, 1.713, 19.769], [9.054, 2.54, 21.66], [7.517, 10.133, 15.775], [9.065, 4.476, 22.786], [3.869, 5.702, 18.332], [5.653, 7.687, 20.092], [7.306, 6.657, 24.017], [6.738, 5.868, 20.262], [9.147, 5.54, 19.212], [5.554, 1.509, 23.463], [1.598, 8.325, 15.83], [7.314, 3.509, 21.162], [5.816, 8.969, 15.332], [7.361, 7.164, 18.158], [7.325, 1.002, 21.497], [3.796, 0.174, 23.296], [7.298, 0.173, 23.308], [5.553, 7.91, 23.883], [0.864, 6.079, 20.302], [3.84, 3.57, 21.207], [8.704, 8.478, 15.678], [2.002, 9.679, 19.156], [3.808, 9.096, 24.599], [9.13, 9.714, 18.571], [9.056, 1.506, 23.479], [0.234, 0.202, 19.613], [1.95, 2.442, 17.699], [3.654, 0.344, 19.645], [3.816, 5.468, 22.279], [2.494, 4.291, 18.387], [2.055, 1.51, 23.461], [0.138, 3.488, 18.1], [2.044, 7.003, 22.082], [7.401, 5.054, 18.401], [0.288, 1.0, 21.5], [6.594, 1.333, 15.138], [6.598, 0.066, 17.505], [2.063, 2.615, 21.703], [5.566, 4.482, 22.776], [5.523, 4.974, 17.575], [0.295, 0.172, 23.306], [5.546, 7.002, 22.077], [3.806, 6.655, 24.02], [9.302, 0.478, 15.768], [0.301, 9.092, 24.608], [4.838, 7.57, 18.275], [7.37, 0.389, 19.434], [7.295, 9.094, 24.608], [3.796, 6.254, 20.301], [2.065, 4.48, 22.778], [0.306, 6.651, 24.026], [3.744, 1.095, 21.531], [7.321, 5.466, 22.279], [0.297, 3.539, 21.255], [4.019, 8.953, 20.424], [3.559, 1.056, 17.743], [5.555, 9.574, 22.747], [4.816, 0.917, 16.156], [7.228, 8.967, 20.156], [0.543, 5.392, 18.446], [8.981, 7.757, 19.45], [5.575, 2.527, 21.65], [2.052, 7.905, 23.888], [7.488, 5.613, 16.01], [10.091, 7.382, 17.794], [9.021, 1.551, 19.7], [9.059, 6.998, 22.081], [9.049, 9.569, 22.762], [2.067, 7.873, 20.178], [4.352, 9.089, 13.713], [9.571, 2.369, 16.666], [0.738, 5.799, 11.368], [10.472, 9.431, 16.698], [2.133, 6.997, 18.221], [4.81, 0.133, 10.626], [5.924, 7.134, 16.49], [3.656, 0.268, 14.805], [9.408, 6.529, 15.657], [5.546, 1.324, 19.749], [0.132, 8.696, 20.375], [6.584, 3.605, 15.536], [3.59, 6.409, 16.278], [7.694, 3.272, 17.413], [2.235, 5.202, 13.458], [4.172, 7.082, 13.199], [0.946, 5.763, 16.36], [2.919, 3.115, 14.338], [10.197, 6.243, 13.766], [1.444, 2.676, 15.823]]}, "structure_after_r2SCAN": {"cell_angstrom": [10.5, 10.5, 30.0], "elements": "Si O Si O O O O Si Si Si O Si Si O O O O O Si O O O Si Si O O Si O O Si Si O Si O O O O O Si O O Si O O O O O Si Si O O O O Si Si O O O O O O Si Si O O O O Si O Si O O O Hf Hf O Hf Hf O Hf Hf O O O O O O O O O Hf Hf Hf O O O O O O O Hf Hf Hf Hf O O O O Hf O O O Hf O O Hf O O O O O Hf O O O O O Hf O O O O Hf O Hf Hf Hf Hf O O O O O Hf Lu Lu O Lu O Lu Lu O Lu O O Lu O O O O O Lu O O", "tags": "11111001000011011001110101010110000100111000010100101100000111001011101122211121121121111122211112121112121211111212221211212212111211111211122111111111111111111111", "positions_angstrom": [[6.54, 6.812, 10.047], [1.256, 0.66, 17.44], [3.934, 5.484, 12.702], [3.078, 9.689, 12.15], [7.177, 0.162, 10.202], [4.228, 0.771, 6.339], [3.615, 0.023, 8.694], [0.232, 5.248, 10.004], [8.544, 1.323, 6.455], [1.654, 8.799, 6.959], [7.317, 7.693, 6.436], [6.32, 3.353, 6.491], [2.845, 6.864, 16.291], [7.176, 3.192, 10.314], [10.498, 6.438, 8.88], [5.221, 4.589, 9.234], [9.267, 4.662, 10.331], [3.289, 8.769, 6.79], [4.272, 9.977, 7.309], [6.884, 5.684, 11.141], [0.541, 10.284, 12.527], [9.34, 3.266, 14.775], [1.027, 1.058, 6.17], [5.79, 3.118, 9.488], [3.034, 5.487, 8.356], [5.746, 9.748, 12.182], [7.544, 6.204, 7.079], [0.348, 3.847, 12.683], [8.376, 9.32, 8.319], [7.134, 9.53, 11.439], [7.874, 4.408, 11.104], [3.107, 3.1, 7.465], [0.102, 6.146, 7.3], [7.594, 2.522, 5.906], [7.888, 10.376, 6.039], [9.337, 1.746, 12.5], [9.104, 5.886, 6.772], [1.35, 9.315, 8.501], [1.974, 0.367, 12.071], [9.72, 0.195, 10.319], [3.563, 5.375, 11.084], [2.081, 4.222, 8.0], [1.308, 1.248, 7.776], [0.946, 4.78, 6.993], [2.177, 1.953, 5.392], [2.548, 1.733, 12.591], [8.712, 1.345, 8.099], [0.912, 5.384, 12.83], [7.343, 9.203, 7.039], [6.665, 4.953, 6.498], [8.402, 9.8, 12.444], [1.139, 9.95, 5.912], [7.222, 8.136, 10.663], [4.088, 5.655, 9.612], [8.544, 0.18, 9.223], [5.803, 9.532, 7.431], [6.145, 2.661, 7.969], [0.892, 7.412, 6.651], [7.179, 6.339, 8.658], [8.153, 4.002, 12.635], [1.187, 4.036, 9.377], [9.63, 0.285, 11.961], [2.012, 0.276, 8.887], [4.918, 3.121, 5.654], [4.787, 4.241, 13.239], [10.025, 1.533, 5.81], [1.973, 0.674, 10.411], [9.462, 3.213, 13.184], [4.762, 2.175, 10.233], [3.613, 2.255, 6.165], [4.951, 7.07, 9.711], [5.005, 2.766, 15.82], [2.763, 9.415, 22.56], [9.769, 7.744, 23.69], [1.03, 5.307, 22.082], [2.732, 1.603, 19.54], [9.766, 2.367, 21.428], [8.082, 10.118, 15.38], [9.778, 4.318, 22.587], [4.687, 5.564, 18.118], [6.262, 7.663, 20.032], [8.02, 6.499, 23.818], [7.745, 6.101, 20.156], [9.991, 5.347, 19.094], [6.267, 1.352, 23.264], [2.527, 8.291, 15.584], [8.004, 3.468, 20.699], [6.118, 9.138, 15.197], [8.322, 6.521, 17.636], [8.021, 0.922, 21.3], [4.51, 0.016, 23.097], [8.011, 0.016, 23.109], [6.266, 7.752, 23.684], [1.71, 5.842, 20.087], [4.553, 3.423, 21.005], [8.969, 8.303, 15.596], [2.668, 9.538, 19.018], [4.521, 8.938, 24.4], [9.82, 9.556, 18.338], [9.77, 1.348, 23.28], [0.901, 0.016, 19.368], [2.714, 2.32, 17.466], [4.304, 0.214, 19.441], [4.53, 5.31, 22.08], [3.277, 4.167, 18.12], [2.768, 1.352, 23.262], [0.92, 3.308, 17.923], [2.758, 6.845, 21.883], [8.156, 4.7, 18.602], [0.98, 0.822, 21.277], [7.153, 1.373, 14.911], [7.367, 0.046, 17.21], [2.772, 2.464, 21.505], [6.28, 4.324, 22.577], [6.345, 4.646, 17.603], [1.008, 0.014, 23.107], [6.26, 6.844, 21.878], [4.519, 6.497, 23.821], [9.919, 0.316, 15.476], [1.015, 8.934, 24.409], [5.795, 7.366, 18.143], [8.068, 0.262, 19.142], [8.009, 8.937, 24.409], [4.595, 6.096, 20.1], [2.779, 4.322, 22.579], [1.02, 6.493, 23.827], [4.474, 0.967, 21.337], [8.034, 5.308, 22.08], [1.0, 3.36, 21.086], [4.642, 8.834, 20.281], [4.229, 0.8, 17.519], [6.268, 9.417, 22.548], [5.42, 0.825, 15.885], [7.898, 8.832, 19.798], [1.325, 5.226, 18.207], [9.619, 7.52, 19.195], [6.268, 2.346, 21.417], [2.765, 7.747, 23.689], [7.657, 5.628, 15.179], [10.802, 7.281, 17.549], [9.712, 1.404, 19.482], [9.772, 6.841, 21.882], [9.763, 9.411, 22.563], [2.716, 7.7, 19.986], [4.272, 8.902, 13.873], [10.351, 2.249, 16.387], [0.875, 5.959, 11.291], [11.053, 9.253, 16.452], [2.92, 6.912, 18.021], [4.465, 0.299, 10.845], [6.685, 7.172, 16.199], [4.139, 0.551, 14.472], [9.658, 6.28, 15.663], [6.237, 1.162, 19.525], [0.772, 8.45, 20.118], [7.131, 3.626, 15.566], [4.407, 6.348, 16.12], [8.566, 3.281, 17.244], [2.435, 5.168, 13.362], [4.392, 6.972, 13.084], [1.704, 5.707, 16.169], [3.49, 2.776, 14.147], [10.525, 6.277, 13.785], [1.982, 2.542, 15.639]]}, "run_times": ["melt and quench of 2 cells with the learned potential PET-MAD, 64 runs (164 atoms): 2,737 to 4,659 s each on 4 vCPUs (AMD EPYC, Intel Xeon).", "r²SCAN relaxation, 128 runs (164 atoms): 130 to 1,307 s each on 16 vCPUs (AMD EPYC, Intel Xeon).", "HSE06 single point, 4 runs (164 atoms): 473 to 563 s each on 16 vCPUs (AMD EPYC)."]}